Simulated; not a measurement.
{"property": "XPS core-level shifts at a defect", "host": "bulk 2H-MoS₂", "formula": "MoS2", "space_group": "P6_3/mmc", "defect": "N on a site of S next to N on a site of S", "symbol": "N_S–N_S(0)", "charge": 0, "series": ["Core-level shifts of N in bulk 2H-MoS₂", "Core-level shifts of the host's atoms around a guest on a site of S next to N on a site of S in bulk 2H-MoS₂"], "method": "Every value is calculated by DFT, and not measured, in the plane-wave PAW program VASP 6.6.1. The cell has 120 sites, on the measured lattice (Physical Review B 65, 0921051, 2002), with one mean-value k-point, a cutoff of 410 eV and the PAW files Mo_sv, N and S_GW. The start is the lowest state of this charge in an earlier search of many sites, shapes and spins, in r²SCAN and HSE06. Its relaxation is in the meta-GGA r²SCAN, as a closed shell. That state's bonds, charges and core levels are used to choose at most three atoms, within 5.5 Å of the defect. On that structure, r²SCAN, the screened hybrid HSE06 and the GGA PBEsol give each one's binding energy as the difference of two total energies (ΔSCF), without and with a whole core hole. Its electron leaves the cell, the valence electrons relax, and the atoms and the other core electrons are held. The hole has no spin, and there is no spin–orbit coupling. Such an energy holds a constant of the PAW file, so only its shift is given, from a reference in the same supercell. Our own code aligns each cell with the perfect one by its far atoms' core levels, and takes out the potential of a charged defect's images, as Kumagai and Oba's point charges (Phys. Rev. B 89, 195205) in the crystal's calculated static permittivity. Bader charges are from critic2, with the smooth valence density summed in the whole density's basins, so they can differ from all-electron ones. The warm-ups start from neutral atoms' density, which in a charged cell draws a harmless warning from VASP's mixer (BRMIX).", "definitions": "A positive shift is to a higher binding energy. It's that between two peaks of one sample, with one Fermi level, in the limit of few defects. A defect that moves the Fermi level also moves all the peaks together, which isn't counted. A charged defect's own potential is counted, with no screening by free carriers or by a nearby defect of the other sign. The initial-state part is from the Kohn–Sham core level in the ground state, and the screening part is the rest, which is negative where the electrons screen the hole better than at the reference. The final state is the one that an SCF with a closed shell reached, and there are no satellites, widths or intensities. Few atoms lie beside a dilute defect, so a shift doesn't show that its peak could be seen. A small v is a vacancy.", "lab_check": "This method missed its lab check, whose mark was a mean miss of 25%. On 36 shifts of a host's atom with one or two known bonds changed, r²SCAN's mean miss was 0.63 eV, or 56% of the measured shifts' mean size (59% in HSE06 and 52% in PBEsol). Of the 34 that were measured at 0.3 eV or more, it gave 33 the right sign and 1 almost no shift, but it gave the smaller shift of Si–H in silicon the wrong sign. All are lines of O, C, Si, Ge or As, so no metal's line was checked, and none was measured at a lone defect in a bulk crystal. They are of the same bond at a surface, at an interface or in a film, where its strain, screening and charge differ. Our shift was too large in 13 of the 14 where our defect was charged (mostly O–H), and too small in 15 of the 22 where it was neutral. On 6 shifts between two forms of a guest, mostly in heavily doped or implanted samples, r²SCAN's mean miss was 2.55 eV (89%), with every sign right. Most of that miss is from two shifts in SiO₂ between forms of opposite charge, which it made about 2.5 times too large.", "known_error": "In our tests in r²SCAN, a cell about twice as large moved 35 shifts at 16 charged defects by a mean 0.02 eV (1.5% of their mean size) and at most 0.08, and 12 shifts at 6 neutral ones by a mean 0.04 eV (6%) and at most 0.15, at a deep defect in silicon. A cutoff of 600 eV with harder PAW files for the light elements moved 20 shifts by a mean 0.01 eV (0.7%). Like atoms' core levels in the perfect cells differ by up to 0.04 eV, and mostly by under 0.01, so a shift of under 0.1 eV means little. Searching 61 defects again, with three times the random moves, found a lower state at 7 of their 183 stable charges (4%).", "notes": ["In our test on one pair of gas molecules, the frozen core of this PAW file for Mo made the Mo 3d shift 7% larger than all-electron ΔSCF's in PySCF.", "In our tests on a few gas molecules, the frozen core of this PAW file for S made S 2p shifts about 6% larger than all-electron ΔSCF's in PySCF."], "lines": [{"line": "N 1s", "atom": "N1", "which": "the defect's own N", "neighbours_in_r²SCAN": "1 N at 1.53 Å and 3 Mo at 2.03 Å", "Bader_charge_in_r²SCAN_e": -0.84, "against": "the line of N_S(-1) in the same crystal", "shift_eV": {"r²SCAN": 2.59, "HSE06": 2.63, "PBEsol": 2.52}, "agreement_between_methods": "The three methods agree on the sign. They span 0.11 eV, or 4% of their mean size.", "parts_in_r²SCAN_eV": {"initial_state": 2.17, "screening": 0.42}, "alignment_and_images_included_in_r²SCAN_eV": 0.21, "reference_sites_in_r²SCAN": [{"neighbours": "3 Mo at 2.02 Å", "Bader_charge_e": -1.12}]}, {"line": "Mo 3d", "atom": "Mo5", "which": "the Mo whose bonds the defect changes most, or one of several such, which is on or near a site of its own, 2.0 Å from the nearest part of the defect", "neighbours_in_r²SCAN": "2 N at 2.03 Å and 4 S at 2.38 Å", "Bader_charge_in_r²SCAN_e": 1.48, "against": "the line of Mo in the perfect crystal", "shift_eV": {"r²SCAN": 0.15, "HSE06": 0.16, "PBEsol": 0.13}, "agreement_between_methods": "The three methods agree on the sign. They span 0.03 eV, or 20% of their mean size.", "parts_in_r²SCAN_eV": {"initial_state": 0.17, "screening": -0.02}, "alignment_and_images_included_in_r²SCAN_eV": -0.11, "reference_sites_in_r²SCAN": [{"neighbours": "6 S at 2.40 Å", "Bader_charge_e": 1.26}]}, {"line": "S 2p", "atom": "S22", "which": "of the S at and around the defect, the one with the largest initial-state shift, which is on or near a site of its own, 5.3 Å from the nearest part of the defect", "neighbours_in_r²SCAN": "3 Mo at 2.40 Å", "Bader_charge_in_r²SCAN_e": -0.63, "against": "the line of S in the perfect crystal", "shift_eV": {"r²SCAN": 0.0, "HSE06": 0.0, "PBEsol": 0.0}, "agreement_between_methods": "The three methods agree that it's within 0.1 eV of zero. They span 0.00 eV.", "parts_in_r²SCAN_eV": {"initial_state": 0.0, "screening": 0.0}, "alignment_and_images_included_in_r²SCAN_eV": -0.11, "reference_sites_in_r²SCAN": [{"neighbours": "3 Mo at 2.40 Å", "Bader_charge_e": -0.63}]}], "structure_in_r²SCAN": {"shape": "One N lies 0.79 Å from a 3-fold site of S, with 1 N at 1.53 Å and 3 Mo at 2.03 Å. One N lies 0.79 Å from a 3-fold site of S, with 1 N at 1.53 Å and 3 Mo at 2.03 Å. Those two atoms are 1.53 Å apart.", "largest_force_eV_per_Å": 0.02, "triplet_above_the_closed_shell_at_this_structure_and_k_point_eV": 1.15, "nearest_and_most_shifted_atoms": {"columns": "atom, x, y and z (Å from the defect's middle), Bader charge (e), and initial-state shift (eV; Mo 3d, N 1s and S 2p) from its own site in the perfect crystal, or for one of the defect's own atoms from its reference", "rows": ["N1 0.000 0.000 -0.767 -0.84 +2.17", "N2 0.000 0.000 0.767 -0.84 +2.17", "Mo3 0.000 -1.883 0.000 +1.48 +0.16", "Mo4 -1.630 0.942 0.000 +1.48 +0.17", "Mo5 1.631 0.942 0.000 +1.48 +0.17", "S6 -3.156 0.016 -1.572 -0.64 +0.00", "S7 1.566 -2.741 1.571 -0.64 +0.00", "S8 1.592 2.726 1.571 -0.64 +0.00", "S9 -1.591 2.726 -1.573 -0.64 +0.00", "S10 1.566 -2.741 -1.572 -0.64 +0.00", "S11 1.592 2.726 -1.572 -0.64 +0.00", "S12 -3.157 0.016 1.571 -0.64 +0.00", "S13 -1.592 2.727 1.572 -0.64 +0.00", "S14 3.158 0.017 1.571 -0.64 +0.00", "S15 3.158 0.016 -1.572 -0.64 +0.00", "S16 -1.565 -2.743 1.571 -0.64 +0.00", "Mo17 3.168 3.663 -0.001 +1.25 -0.03", "Mo18 -3.165 3.665 -0.001 +1.25 -0.02", "Mo19 -4.756 0.913 0.000 +1.24 -0.03", "Mo20 -1.589 -4.577 0.000 +1.25 -0.02", "Mo21 4.759 0.912 0.000 +1.24 -0.03", "S22 0.017 3.667 4.605 -0.63 +0.00"]}, "references": {"N_S(-1)": "One N lies 0.54 Å from a 3-fold site of S, with 3 Mo at 2.02 Å."}, "primitive_cell_Å": ["3.1690 0.0000 0.0000", "-1.5845 2.7444 0.0000", "0.0000 0.0000 12.3240"], "supercell_matrix": [[4, 0, 0], [0, -1, -1], [3, 5, 0]], "nearest_image_Å": 12.7}, "run_times": ["r²SCAN relaxation in VASP, with core levels and a triplet's single point, 2 runs (120 atoms): 518 to 868 s each on 16 vCPUs (Intel Xeon).", "r²SCAN relaxation of the perfect cell in VASP, with core levels (120 atoms): 295 s on 16 vCPUs (AMD EPYC).", "r²SCAN single point in VASP, and its Bader charges in critic2, 3 runs (120 atoms): 275 to 639 s each on 16 vCPUs (AMD EPYC, Intel Xeon).", "r²SCAN single points without a core hole and with each, in VASP, from a semilocal warm-up, 4 runs (120 atoms): 392 to 836 s each on 16 vCPUs (AMD EPYC, Intel Xeon).", "HSE06 single point without a core hole, in VASP, from a semilocal warm-up, 3 runs (120 atoms): 1,136 to 1,720 s each on 16 vCPUs (AMD EPYC).", "HSE06 single point with a core hole, in VASP, from a semilocal warm-up, 6 runs (120 atoms): 1,251 to 1,817 s each on 16 vCPUs (AMD EPYC, Intel Xeon).", "PBEsol single points without a core hole and with each, in VASP, from a semilocal warm-up, 4 runs (120 atoms): 191 to 594 s each on 16 vCPUs (AMD EPYC, Intel Xeon).", "PBEsol single point without a core hole, in VASP, from a semilocal warm-up (120 atoms): 118 s on 16 vCPUs (AMD EPYC)."]}